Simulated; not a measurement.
{"material": "Nb₃Au₂ on Cd₂SeTe(001)", "family": "metallic compounds on III–V and II–VI semiconductors", "design": {"semiconductor": "Cd2SeTe", "face": "(001)", "contact": "Nb3Au2"}, "name": "Nb₃Au₂ on Cd₂SeTe(001)", "semiconductor": "Cd2SeTe", "semiconductor_face": "(001)", "contact": "Nb3Au2", "contact_structure": "relaxed from COD 1510447", "contact_space_group": "I4/mmm", "spin": "none, so any magnetic order is left out", "terminating_element": null, "segregated_element": null, "method": "Periodic cells of alternating semiconductor and contact, each with two interfaces and its own orientation of the contact, which takes the strain. The learned potential PET-MAD chose each cell's endings and arrangement. Our DFT code then relaxed all but the semiconductor's middle in r²SCAN (PAW, 480 eV). A barrier joins r²SCAN's Fermi level to the bulk's HSE06 band edges through the electrostatic potential in that middle, with spin–orbit coupling in the valence edge. It and the interface energy are means of the cell's two interfaces. The interface energy is against the bulk semiconductor and the strained contact, whose strain energy is the learned potential's, at the chemical potentials given, which are in the middle of any range that is left free, and against the pure element for any added atoms. That with no reservoir has each cell at the potentials that favour it least, of those that the two crystals allow with the difference between the two mixed elements held as given. A relaxation has settled once its forces are under 0.12 eV/Å and the next step promises under 0.03 eV, or once they are under 0.35 eV/Å and two steps have gained under 0.03 eV.", "check_against_measurements": {"summary": "This method failed its comparison with measurements on such contacts. Against 47 published barriers of cleanly laid contacts on III–V crystals, nearly all pure metals and two on an antimony-covered face, it was 0.30 eV off (root mean square), and 0.19 eV too low on average. The difference between two contacts on one crystal was 0.22 eV off, which is worse than the 0.17 eV of predicting none, though the difference between two semiconductors under one metal did beat that. These compounds, the ordered alloys and interface energies are unchecked. So these values are this method's, and aren't known to be a real contact's.", "properties": {}}, "notes": ["every interface is clean and at 0 K; the search lets the outer 3 to 4 Å of each crystal mix, which for a reactive metal can take up most or all of the contact, as that may be only 11 Å thick", "the search is short and can miss the lowest arrangement, and the barriers have no image lowering or band bending", "the k-mesh is shifted to leave out the zone's centre, so states at a band's very edge aren't sampled; a negative barrier means that the Fermi level lies in the band, and its size is rough", "VASP supplied the band edges' small steps from the k-mesh to the true extrema, and the spin–orbit shift", "the two mixed elements' chemical potentials differ as the energies of formation of CdSe and CdTe do, or as nearly as the contact allows", "Cd₂SeTe is an ordered crystal, which stands for the alloy with equal parts", "a parent compound's calculated gap is 0.2 to 0.4 eV too narrow, so this crystal's is probably narrower than the real alloy's", "the comparison with measurements above has no II–VI crystal; in a separate one, electron barriers on ZnS, ZnTe and CdTe were nearly 0.4 eV too low"], "caution": "Some of these results are doubtful; see the notes after them.", "electron_barrier_eV": 0.04, "hole_barrier_eV": 1.05, "hse06_band_gap_eV": 1.1, "interface_energy_J_per_m2": 0.37, "interface_energy_with_no_reservoir_J_per_m2": 0.96, "values_are": "means over the cells", "cells_without_a_result": 0, "barrier_standard_error_eV": 0.11, "barrier_standard_error_is": "from the difference between a cell's two interfaces", "chemical_potentials_against_the_elements_eV": {"Cd": -0.55, "Se": -0.95, "Te": -0.55, "Nb": -0.16, "Au": -0.24}, "cells": [{"contact_face": "(001)", "contact_strains_percent": [-1.4, -1.4], "area_angstrom2": 101.3, "formula": "Au36Cd40Nb81Se28Te20", "electron_barrier_eV": -0.01, "hole_barrier_eV": 1.11, "interface_energy_J_per_m2": 0.28, "rough_electron_barriers_at_the_semiconductors_upper_and_lower_faces_from_the_field_in_its_middle_eV": [-0.23, 0.2], "depth_of_the_deepest_atom_whose_bonding_differs_from_the_bulks_angstrom": 4.6, "k_mesh": [4, 4, 1], "largest_force_eV_per_angstrom": 0.106, "relaxation_settled": true, "thickest_mixed_layer_angstrom": 0.0, "contact_atoms": 117, "contact_atoms_over_3.6_angstrom_from_the_semiconductors": 82, "structure_from_the_learned_potential": {"lattice_angstrom": [[-9.0, 4.501, 0.0], [-4.5, -9.002, 0.0], [-1.1, -4.162, 46.948]], "species": ["Nb", "Nb", "Nb", "Nb", "Nb", "Nb", "Nb", "Nb", "Nb", "Nb", "Nb", "Nb", "Nb", "Nb", "Nb", "Nb", "Nb", "Nb", "Nb", "Nb", "Nb", "Nb", "Nb", "Nb", "Nb", "Nb", "Nb", "Se", "Se", "Se", "Se", "Se", "Se", "Cd", "Cd", "Cd", "Cd", "Cd", "Te", "Te", "Te", "Te", "Te", "Cd", "Cd", "Cd", "Cd", "Cd", "Se", "Se", "Se", "Se", "Se", "Cd", "Cd", "Cd", "Cd", "Cd", "Te", "Te", "Te", "Te", "Te", "Cd", "Cd", "Cd", "Cd", "Cd", "Se", "Se", "Se", "Se", "Se", "Cd", "Cd", "Cd", "Cd", "Cd", "Te", "Te", "Te", "Te", "Te", "Cd", "Cd", "Cd", "Cd", "Cd", "Se", "Se", "Se", "Se", "Se", "Cd", "Cd", "Cd", "Cd", "Cd", "Te", "Te", "Te", "Te", "Te", "Cd", "Cd", "Cd", "Cd", "Cd", "Se", "Se", "Se", "Se", "Se", "Se", "Se", "Nb", "Nb", "Nb", "Nb", "Nb", "Nb", "Nb", "Nb", "Nb", "Nb", "Nb", "Nb", "Nb", "Nb", "Nb", "Nb", "Nb", "Nb", "Nb", "Nb", "Nb", "Nb", "Nb", "Nb", "Nb", "Nb", "Nb", "Au", "Au", "Au", "Au", "Au", "Au", "Au", "Au", "Au", "Au", "Au", "Au", "Au", "Au", "Au", "Au", "Au", "Au", "Nb", "Nb", "Nb", "Nb", "Nb", "Nb", "Nb", "Nb", "Nb", "Nb", "Nb", "Nb", "Nb", "Nb", "Nb", "Nb", "Nb", "Nb", "Nb", "Nb", "Nb", "Nb", "Nb", "Nb", "Nb", "Nb", "Nb", "Au", "Au", "Au", "Au", "Au", "Au", "Au", "Au", "Au", "Au", "Au", "Au", "Au", "Au", "Au", "Au", "Au", "Au"], "cartesian_positions_angstrom": [[-2.65, -4.84, -18.682], [-8.642, -1.856, -18.67], [-7.138, 1.161, -18.655], [-1.148, -1.823, -18.643], [-4.16, -7.845, -18.645], [-10.149, -4.841, -18.642], [-5.657, -3.344, -18.627], [-7.158, -6.332, -18.613], [-4.142, -0.317, -18.61], [-9.393, 0.403, -17.148], [-10.907, -2.572, -17.138], [-4.904, -5.598, -17.125], [-3.389, -2.571, -17.112], [-4.895, 1.94, -17.103], [-6.407, -1.089, -17.095], [-7.901, 3.413, -17.085], [-1.896, 0.442, -17.058], [-7.909, -4.09, -17.046], [-2.628, -4.822, -15.573], [-8.69, -1.834, -15.572], [-7.154, 1.108, -15.549], [-1.152, -1.84, -15.541], [-10.217, -4.744, -15.546], [-5.607, -3.341, -15.516], [-4.107, -7.829, -15.513], [-4.151, -0.285, -15.429], [-7.142, -6.298, -15.37], [-4.803, -5.579, -14.355], [-4.994, 2.0, -14.333], [-9.414, 0.386, -14.328], [-3.375, -2.575, -14.296], [-6.442, -1.158, -14.268], [-1.828, 0.405, -14.195], [-7.836, 3.481, -13.565], [-7.979, -4.04, -13.554], [-11.02, -2.933, -13.212], [-6.811, -6.344, -11.983], [-2.405, -2.188, -11.392], [-8.967, -2.372, -11.227], [-8.749, 2.334, -11.033], [-4.244, -6.73, -10.996], [-5.001, -2.251, -10.862], [-4.807, 2.249, -10.862], [-8.943, -0.148, -9.422], [-9.016, -4.468, -9.279], [-4.485, -4.505, -9.229], [-4.548, 0.015, -9.205], [-4.463, -8.902, -9.233], [-11.241, -4.485, -7.768], [-11.171, 0.01, -7.872], [-6.766, -4.512, -7.796], [-6.831, -0.006, -7.787], [-2.242, -0.01, -7.827], [-6.75, 2.25, -6.324], [-11.251, -2.25, -6.324], [-6.75, -6.751, -6.324], [-6.75, -2.25, -6.324], [-2.25, -2.25, -6.324], [-4.5, 2.25, -4.631], [-9.0, -2.25, -4.631], [-4.5, -6.751, -4.631], [-4.5, -2.25, -4.631], [-9.0, 2.25, -4.631], [-9.0, -4.501, -2.94], [-9.0, 0.0, -2.94], [-4.5, -4.501, -2.94], [-4.5, 0.0, -2.94], [0.0, 0.0, -2.94], [-11.251, -4.501, -1.47], [-11.251, 0.0, -1.47], [-6.75, -4.501, -1.47], [-6.75, 0.0, -1.47], [-2.25, 0.0, -1.47], [-6.75, 2.25, 0.0], [-11.251, -2.25, 0.0], [-6.75, -6.751, 0.0], [-6.75, -2.25, 0.0], [-2.25, -2.25, 0.0], [-4.5, 2.25, 1.693], [-9.0, -2.25, 1.693], [-4.5, -6.751, 1.693], [-4.5, -2.25, 1.693], [-9.0, 2.25, 1.693], [-9.0, -4.501, 3.384], [-9.0, 0.0, 3.384], [-4.5, -4.501, 3.384], [-4.5, 0.0, 3.384], [0.0, 0.0, 3.384], [-11.251, -4.501, 4.854], [-11.251, 0.0, 4.854], [-6.75, -4.501, 4.854], [-6.75, 0.0, 4.854], [-2.25, 0.0, 4.854], [-6.75, 2.25, 6.324], [-11.251, -2.25, 6.324], [-6.75, -6.751, 6.324], [-6.75, -2.25, 6.324], [-2.25, -2.25, 6.324], [-4.506, 1.954, 8.099], [-8.996, -1.953, 8.1], [-4.502, -6.728, 7.983], [-4.511, -1.896, 8.029], [-8.993, 1.904, 8.031], [-9.011, -4.501, 9.012], [-4.747, -4.276, 9.331], [-13.345, -4.692, 9.281], [-4.513, 0.696, 10.799], [-9.002, -0.722, 10.808], [-1.56, -0.731, 11.476], [-2.94, -3.788, 11.479], [-6.058, -2.213, 11.521], [-7.45, 2.193, 11.516], [-10.493, -3.738, 11.458], [-7.512, -5.286, 11.458], [-4.502, -6.764, 11.538], [-3.758, -1.556, 12.74], [-9.744, 1.539, 12.742], [-12.743, -4.532, 12.678], [-5.263, -4.49, 12.668], [-6.735, -7.493, 12.74], [-11.274, -1.531, 12.742], [-6.754, -0.009, 12.792], [-9.761, -5.973, 12.777], [-8.242, -3.053, 12.779], [-1.501, -0.765, 14.33], [-3.002, -3.748, 14.327], [-4.512, 0.736, 14.284], [-8.991, -0.753, 14.282], [-7.501, 2.248, 14.347], [-6.002, -2.264, 14.347], [-4.502, -6.758, 14.332], [-10.503, -3.77, 14.345], [-7.502, -5.248, 14.344], [-9.749, 1.49, 15.867], [-3.755, -1.504, 15.867], [-6.756, -7.513, 15.852], [-11.248, -1.502, 15.851], [-5.248, -4.505, 15.873], [-12.756, -4.51, 15.874], [-6.752, -0.007, 15.872], [-9.754, -6.014, 15.881], [-8.251, -3.002, 15.88], [-7.504, 2.243, 17.421], [-4.498, 0.74, 17.406], [-1.502, -0.758, 17.411], [-9.005, -0.756, 17.405], [-5.998, -2.259, 17.422], [-2.998, -3.759, 17.411], [-10.506, -3.755, 17.414], [-7.496, -5.262, 17.414], [-4.5, -6.76, 17.405], [-9.749, -6.008, 18.989], [-6.748, -7.511, 18.989], [-12.753, -4.507, 18.992], [-6.751, -0.008, 18.987], [-3.748, -1.509, 18.99], [-9.752, 1.492, 18.991], [-8.254, -3.01, 18.989], [-5.247, -4.513, 18.99], [-11.253, -1.509, 18.991], [-7.5, 2.244, 20.53], [-4.501, 0.744, 20.525], [-1.5, -0.758, 20.53], [-9.0, -0.758, 20.528], [-6.001, -2.258, 20.526], [-3.0, -3.758, 20.529], [-10.501, -3.758, 20.532], [-7.5, -5.258, 20.529], [-4.5, -6.758, 20.532], [-9.75, 1.497, 22.087], [-6.751, -0.001, 22.084], [-3.75, -1.501, 22.083], [-11.25, -1.502, 22.089], [-8.252, -3.002, 22.086], [-5.25, -4.503, 22.085], [-12.75, -4.502, 22.09], [-9.75, -6.003, 22.088], [-6.751, -7.503, 22.086], [-7.501, 2.254, 23.649], [-4.501, 0.752, 23.643], [-1.498, -0.75, 23.644], [-9.002, -0.752, 23.647], [-6.001, -2.249, 23.637], [-3.0, -3.751, 23.642], [-10.501, -3.749, 23.653], [-7.5, -5.251, 23.645], [-4.501, -6.75, 23.648], [-9.758, 1.496, 25.18], [-6.747, -0.004, 25.176], [-3.75, -1.501, 25.167], [-11.255, -1.493, 25.187], [-8.243, -3.002, 25.179], [-5.248, -4.497, 25.172], [-12.756, -4.494, 25.187], [-9.741, -6.004, 25.186], [-6.751, -7.502, 25.179], [-7.505, 2.24, 26.74], [-4.495, 0.734, 26.764], [-1.514, -0.755, 26.752], [-8.996, -0.752, 26.76], [-5.989, -2.25, 26.75], [-3.012, -3.739, 26.767], [-10.493, -3.746, 26.748], [-7.48, -5.253, 26.763], [-4.511, -6.734, 26.766]]}, "structure_relaxed_in_r2scan": {"lattice_angstrom": [[-9.0, 4.501, 0.0], [-4.5, -9.002, 0.0], [-1.111, -4.175, 46.9]], "species": ["Nb", "Nb", "Nb", "Nb", "Nb", "Nb", "Nb", "Nb", "Nb", "Nb", "Nb", "Nb", "Nb", "Nb", "Nb", "Nb", "Nb", "Nb", "Nb", "Nb", "Nb", "Nb", "Nb", "Nb", "Nb", "Nb", "Nb", "Se", "Se", "Se", "Se", "Se", "Se", "Cd", "Cd", "Cd", "Cd", "Cd", "Te", "Te", "Te", "Te", "Te", "Cd", "Cd", "Cd", "Cd", "Cd", "Se", "Se", "Se", "Se", "Se", "Cd", "Cd", "Cd", "Cd", "Cd", "Te", "Te", "Te", "Te", "Te", "Cd", "Cd", "Cd", "Cd", "Cd", "Se", "Se", "Se", "Se", "Se", "Cd", "Cd", "Cd", "Cd", "Cd", "Te", "Te", "Te", "Te", "Te", "Cd", "Cd", "Cd", "Cd", "Cd", "Se", "Se", "Se", "Se", "Se", "Cd", "Cd", "Cd", "Cd", "Cd", "Te", "Te", "Te", "Te", "Te", "Cd", "Cd", "Cd", "Cd", "Cd", "Se", "Se", "Se", "Se", "Se", "Se", "Se", "Nb", "Nb", "Nb", "Nb", "Nb", "Nb", "Nb", "Nb", "Nb", "Nb", "Nb", "Nb", "Nb", "Nb", "Nb", "Nb", "Nb", "Nb", "Nb", "Nb", "Nb", "Nb", "Nb", "Nb", "Nb", "Nb", "Nb", "Au", "Au", "Au", "Au", "Au", "Au", "Au", "Au", "Au", "Au", "Au", "Au", "Au", "Au", "Au", "Au", "Au", "Au", "Nb", "Nb", "Nb", "Nb", "Nb", "Nb", "Nb", "Nb", "Nb", "Nb", "Nb", "Nb", "Nb", "Nb", "Nb", "Nb", "Nb", "Nb", "Nb", "Nb", "Nb", "Nb", "Nb", "Nb", "Nb", "Nb", "Nb", "Au", "Au", "Au", "Au", "Au", "Au", "Au", "Au", "Au", "Au", "Au", "Au", "Au", "Au", "Au", "Au", "Au", "Au"], "cartesian_positions_angstrom": [[-2.634, -4.819, -18.65], [-8.636, -1.846, -18.616], [-7.137, 1.152, -18.628], [-1.144, -1.819, -18.628], [-4.151, -7.824, -18.605], [-10.148, -4.822, -18.59], [-5.641, -3.333, -18.621], [-7.143, -6.316, -18.586], [-4.135, -0.316, -18.61], [-9.387, 0.408, -17.138], [-10.897, -2.576, -17.088], [-4.885, -5.586, -17.119], [-3.384, -2.564, -17.103], [-4.894, 1.947, -17.089], [-6.396, -1.092, -17.097], [-7.89, 3.42, -17.063], [-1.891, 0.444, -17.054], [-7.91, -4.086, -17.022], [-2.606, -4.818, -15.579], [-8.685, -1.831, -15.567], [-7.154, 1.111, -15.558], [-1.146, -1.843, -15.548], [-10.21, -4.774, -15.558], [-5.586, -3.332, -15.52], [-4.108, -7.821, -15.533], [-4.143, -0.299, -15.432], [-7.127, -6.306, -15.376], [-4.776, -5.573, -14.349], [-4.976, 1.993, -14.32], [-9.399, 0.406, -14.315], [-3.369, -2.567, -14.276], [-6.427, -1.178, -14.271], [-1.813, 0.381, -14.195], [-7.831, 3.495, -13.588], [-7.954, -4.058, -13.583], [-10.985, -2.915, -13.255], [-6.924, -6.224, -11.973], [-2.387, -2.151, -11.328], [-8.976, -2.388, -11.222], [-8.718, 2.343, -11.037], [-4.326, -6.723, -11.002], [-4.989, -2.251, -10.824], [-4.872, 2.198, -10.786], [-8.941, -0.156, -9.424], [-9.032, -4.488, -9.28], [-4.492, -4.522, -9.211], [-4.536, -0.01, -9.139], [-4.458, -8.894, -9.241], [-11.25, -4.48, -7.744], [-11.166, 0.007, -7.854], [-6.777, -4.509, -7.773], [-6.847, -0.01, -7.754], [-2.221, -0.015, -7.791], [-6.75, 2.25, -6.324], [-11.251, -2.25, -6.324], [-6.75, -6.751, -6.324], [-6.75, -2.25, -6.324], [-2.25, -2.25, -6.324], [-4.5, 2.25, -4.631], [-9.0, -2.25, -4.631], [-4.5, -6.751, -4.631], [-4.5, -2.25, -4.631], [-9.0, 2.25, -4.631], [-9.0, -4.501, -2.94], [-9.0, 0.0, -2.94], [-4.5, -4.501, -2.94], [-4.5, 0.0, -2.94], [0.0, 0.0, -2.94], [-11.251, -4.501, -1.47], [-11.251, 0.0, -1.47], [-6.75, -4.501, -1.47], [-6.75, 0.0, -1.47], [-2.25, 0.0, -1.47], [-6.75, 2.25, 0.0], [-11.251, -2.25, 0.0], [-6.75, -6.751, 0.0], [-6.75, -2.25, 0.0], [-2.25, -2.25, 0.0], [-4.5, 2.25, 1.693], [-9.0, -2.25, 1.693], [-4.5, -6.751, 1.693], [-4.5, -2.25, 1.693], [-9.0, 2.25, 1.693], [-9.0, -4.501, 3.384], [-9.0, 0.0, 3.384], [-4.5, -4.501, 3.384], [-4.5, 0.0, 3.384], [0.0, 0.0, 3.384], [-11.251, -4.501, 4.854], [-11.251, 0.0, 4.854], [-6.75, -4.501, 4.854], [-6.75, 0.0, 4.854], [-2.25, 0.0, 4.854], [-6.75, 2.25, 6.324], [-11.251, -2.25, 6.324], [-6.75, -6.751, 6.324], [-6.75, -2.25, 6.324], [-2.25, -2.25, 6.324], [-4.509, 1.91, 8.146], [-8.994, -1.914, 8.147], [-4.5, -6.752, 7.984], [-4.514, -1.938, 8.001], [-8.987, 1.929, 8.0], [-9.003, -4.503, 8.948], [-4.902, -4.304, 9.401], [-13.125, -4.701, 9.39], [-4.489, 0.749, 10.893], [-9.019, -0.755, 10.894], [-1.604, -0.701, 11.465], [-2.903, -3.804, 11.465], [-6.061, -2.168, 11.504], [-7.448, 2.166, 11.503], [-10.49, -3.688, 11.441], [-7.519, -5.318, 11.44], [-4.504, -6.754, 11.514], [-3.762, -1.57, 12.754], [-9.746, 1.565, 12.756], [-12.742, -4.54, 12.61], [-5.266, -4.466, 12.605], [-6.709, -7.475, 12.757], [-11.299, -1.53, 12.756], [-6.754, -0.001, 12.85], [-9.776, -5.947, 12.801], [-8.232, -3.06, 12.801], [-1.508, -0.759, 14.315], [-3.0, -3.745, 14.314], [-4.508, 0.744, 14.292], [-8.999, -0.749, 14.292], [-7.501, 2.241, 14.337], [-6.006, -2.245, 14.336], [-4.503, -6.754, 14.309], [-10.499, -3.763, 14.328], [-7.509, -5.244, 14.328], [-9.749, 1.509, 15.853], [-3.758, -1.516, 15.852], [-6.75, -7.504, 15.834], [-11.256, -1.503, 15.835], [-5.253, -4.499, 15.828], [-12.753, -4.509, 15.83], [-6.754, -0.003, 15.86], [-9.762, -5.998, 15.863], [-8.245, -3.009, 15.862], [-7.504, 2.247, 17.388], [-4.495, 0.748, 17.378], [-1.504, -0.75, 17.376], [-9.01, -0.753, 17.379], [-6.002, -2.254, 17.389], [-3.001, -3.757, 17.375], [-10.507, -3.751, 17.383], [-7.499, -5.257, 17.382], [-4.504, -6.754, 17.368], [-9.751, -6.007, 18.977], [-6.75, -7.503, 18.977], [-12.756, -4.5, 18.971], [-6.752, -0.003, 18.978], [-3.751, -1.502, 18.975], [-9.755, 1.496, 18.976], [-8.255, -3.001, 18.977], [-5.25, -4.508, 18.972], [-11.256, -1.504, 18.977], [-7.504, 2.249, 20.512], [-4.5, 0.746, 20.513], [-1.502, -0.752, 20.512], [-9.005, -0.753, 20.512], [-6.001, -2.256, 20.512], [-3.003, -3.754, 20.514], [-10.505, -3.753, 20.512], [-7.501, -5.254, 20.512], [-4.502, -6.754, 20.512], [-9.752, 1.496, 22.061], [-6.753, -0.001, 22.061], [-3.752, -1.503, 22.062], [-11.252, -1.503, 22.063], [-8.254, -3.003, 22.061], [-5.253, -4.502, 22.063], [-12.752, -4.504, 22.06], [-9.752, -6.003, 22.061], [-6.753, -7.504, 22.063], [-7.503, 2.249, 23.611], [-4.503, 0.747, 23.611], [-1.502, -0.753, 23.612], [-9.003, -0.754, 23.613], [-6.002, -2.25, 23.609], [-3.002, -3.754, 23.612], [-10.502, -3.75, 23.615], [-7.5, -5.256, 23.614], [-4.504, -6.749, 23.616], [-9.756, 1.49, 25.148], [-6.752, -0.004, 25.149], [-3.755, -1.503, 25.144], [-11.253, -1.493, 25.153], [-8.244, -3.001, 25.144], [-5.251, -4.496, 25.149], [-12.754, -4.496, 25.144], [-9.748, -6.01, 25.146], [-6.755, -7.504, 25.148], [-7.509, 2.25, 26.736], [-4.5, 0.736, 26.754], [-1.509, -0.756, 26.739], [-8.997, -0.76, 26.753], [-5.996, -2.248, 26.756], [-3.011, -3.735, 26.762], [-10.494, -3.752, 26.731], [-7.495, -5.255, 26.746], [-4.509, -6.742, 26.746]]}}, {"contact_face": "(001)", "contact_strains_percent": [4.6, 4.6], "area_angstrom2": 101.3, "formula": "Au21Cd40Nb48Se26Te20", "electron_barrier_eV": 0.1, "hole_barrier_eV": 0.99, "interface_energy_J_per_m2": 0.47, "rough_electron_barriers_at_the_semiconductors_upper_and_lower_faces_from_the_field_in_its_middle_eV": [0.02, 0.18], "depth_of_the_deepest_atom_whose_bonding_differs_from_the_bulks_angstrom": 4.6, "k_mesh": [4, 4, 1], "largest_force_eV_per_angstrom": 0.091, "relaxation_settled": true, "thickest_mixed_layer_angstrom": 0.3, "contact_atoms": 69, "contact_atoms_over_3.6_angstrom_from_the_semiconductors": 37, "structure_from_the_learned_potential": {"lattice_angstrom": [[-9.0, 4.501, 0.0], [-4.5, -9.002, 0.0], [-3.255, 3.998, 39.284]], "species": ["Nb", "Nb", "Nb", "Nb", "Nb", "Nb", "Nb", "Nb", "Nb", "Nb", "Nb", "Nb", "Nb", "Nb", "Nb", "Nb", "Se", "Se", "Se", "Se", "Au", "Au", "Au", "Au", "Se", "Cd", "Cd", "Cd", "Cd", "Cd", "Te", "Te", "Te", "Te", "Te", "Cd", "Cd", "Cd", "Cd", "Cd", "Se", "Se", "Se", "Se", "Se", "Cd", "Cd", "Cd", "Cd", "Cd", "Te", "Te", "Te", "Te", "Te", "Cd", "Cd", "Cd", "Cd", "Cd", "Se", "Se", "Se", "Se", "Se", "Cd", "Cd", "Cd", "Cd", "Cd", "Te", "Te", "Te", "Te", "Te", "Cd", "Cd", "Cd", "Cd", "Cd", "Se", "Se", "Se", "Se", "Se", "Cd", "Cd", "Cd", "Cd", "Cd", "Te", "Te", "Te", "Te", "Te", "Cd", "Cd", "Cd", "Cd", "Cd", "Au", "Se", "Se", "Se", "Se", "Se", "Se", "Nb", "Nb", "Nb", "Nb", "Nb", "Nb", "Nb", "Nb", "Nb", "Nb", "Nb", "Nb", "Nb", "Nb", "Nb", "Nb", "Nb", "Nb", "Nb", "Nb", "Nb", "Nb", "Nb", "Nb", "Au", "Au", "Au", "Au", "Au", "Au", "Au", "Au", "Au", "Au", "Au", "Au", "Au", "Au", "Au", "Au", "Nb", "Nb", "Nb", "Nb", "Nb", "Nb", "Nb", "Nb"], "cartesian_positions_angstrom": [[-12.532, -3.013, -17.716], [-5.755, -0.796, -17.682], [-10.279, 1.426, -17.677], [-2.393, 0.344, -17.69], [-6.921, 2.591, -17.668], [-8.014, -5.229, -17.652], [-4.624, -4.152, -17.645], [-9.144, -1.914, -17.625], [-4.626, 1.455, -16.277], [-9.216, 3.674, -16.221], [-10.395, -4.133, -16.15], [-3.477, -1.966, -16.123], [-7.991, 0.318, -16.1], [-6.737, -2.964, -16.081], [-5.769, -6.288, -16.101], [-11.423, -0.812, -16.034], [-12.7, -3.09, -15.071], [-5.664, -0.701, -15.012], [-10.21, 1.4, -15.002], [-4.574, -4.144, -14.907], [-6.906, 2.513, -14.776], [-2.429, 0.42, -14.747], [-7.992, -5.279, -14.736], [-9.103, -1.955, -14.717], [-10.165, -4.649, -13.472], [-6.98, -2.845, -12.988], [-6.762, -6.8, -12.718], [-11.131, -1.812, -12.773], [-2.423, -1.265, -12.669], [-6.697, 2.17, -12.013], [-4.653, -2.298, -11.197], [-4.413, -6.689, -11.106], [-9.242, 2.27, -10.983], [-8.936, -2.192, -10.948], [-4.299, 2.143, -10.684], [-4.486, -4.464, -9.364], [-4.486, -8.94, -9.323], [-8.992, -4.434, -9.234], [-4.539, -0.245, -9.228], [-9.037, 0.018, -9.228], [-11.27, -4.494, -7.816], [-11.296, 0.005, -7.806], [-6.705, -4.488, -7.814], [-6.78, -0.001, -7.789], [-2.237, -0.025, -7.82], [-6.75, 2.25, -6.324], [-11.251, -2.25, -6.324], [-6.75, -6.751, -6.324], [-6.75, -2.25, -6.324], [-2.25, -2.25, -6.324], [-4.5, 2.25, -4.631], [-9.0, -2.25, -4.631], [-4.5, -6.751, -4.631], [-4.5, -2.25, -4.631], [-9.0, 2.25, -4.631], [-9.0, -4.501, -2.94], [-9.0, 0.0, -2.94], [-4.5, -4.501, -2.94], [-4.5, 0.0, -2.94], [0.0, 0.0, -2.94], [-11.251, -4.501, -1.47], [-11.251, 0.0, -1.47], [-6.75, -4.501, -1.47], [-6.75, 0.0, -1.47], [-2.25, 0.0, -1.47], [-6.75, 2.25, 0.0], [-11.251, -2.25, 0.0], [-6.75, -6.751, 0.0], [-6.75, -2.25, 0.0], [-2.25, -2.25, 0.0], [-4.5, 2.25, 1.693], [-9.0, -2.25, 1.693], [-4.5, -6.751, 1.693], [-4.5, -2.25, 1.693], [-9.0, 2.25, 1.693], [-9.0, -4.501, 3.384], [-9.0, 0.0, 3.384], [-4.5, -4.501, 3.384], [-4.5, 0.0, 3.384], [0.0, 0.0, 3.384], [-11.251, -4.501, 4.854], [-11.251, 0.0, 4.854], [-6.75, -4.501, 4.854], [-6.75, 0.0, 4.854], [-2.25, 0.0, 4.854], [-6.75, 2.25, 6.324], [-11.251, -2.25, 6.324], [-6.75, -6.751, 6.324], [-6.75, -2.25, 6.324], [-2.25, -2.25, 6.324], [-4.5, 2.57, 7.995], [-9.011, -2.392, 8.182], [-4.535, -6.39, 8.044], [-4.486, -2.309, 8.045], [-8.985, 2.105, 8.063], [-7.942, -0.084, 9.623], [-6.492, -3.565, 9.684], [-0.047, 0.127, 9.093], [-4.798, 0.209, 9.317], [-8.853, -2.421, 11.211], [-5.916, -1.287, 11.346], [-2.288, -0.184, 11.515], [-7.909, -5.844, 11.576], [-6.781, 2.162, 11.608], [-12.309, -3.531, 11.59], [-10.192, 0.962, 11.585], [-4.469, -4.715, 11.592], [-4.529, 0.936, 12.688], [-6.686, -3.731, 12.77], [-10.137, -4.729, 12.768], [-7.972, 0.02, 12.797], [-3.406, -2.417, 12.719], [-11.296, -1.271, 12.76], [-5.642, -6.958, 12.744], [-9.037, 3.23, 12.775], [-9.018, -2.415, 14.206], [-5.634, -1.308, 14.248], [-2.295, -0.172, 14.263], [-7.891, -5.839, 14.288], [-12.403, -3.547, 14.3], [-6.767, 2.104, 14.31], [-10.179, 0.99, 14.295], [-4.501, -4.686, 14.302], [-7.888, -0.176, 15.731], [-6.773, -3.526, 15.726], [-4.526, 0.933, 15.729], [-10.147, -4.657, 15.741], [-11.273, -1.298, 15.743], [-5.659, -6.939, 15.745], [-3.418, -2.395, 15.742], [-9.041, 3.233, 15.754], [-4.529, -4.673, 17.214], [-9.019, -2.41, 17.188], [-7.901, -5.798, 17.203], [-2.282, -0.17, 17.223], [-12.402, -3.538, 17.224], [-6.779, 2.08, 17.218], [-5.66, -1.293, 17.219], [-10.149, 0.958, 17.21], [-11.268, -1.288, 18.672], [-6.779, -3.546, 18.66], [-5.655, -6.921, 18.689], [-9.03, 3.203, 18.685], [-10.146, -4.659, 18.66], [-4.525, 0.951, 18.669], [-3.401, -2.425, 18.677], [-7.907, -0.172, 18.691], [-4.508, -4.653, 20.148], [-9.031, -2.401, 20.148], [-7.916, -5.793, 20.138], [-2.296, -0.189, 20.158], [-12.391, -3.534, 20.149], [-6.767, 2.074, 20.143], [-5.636, -1.296, 20.158], [-10.169, 0.96, 20.17]]}, "structure_relaxed_in_r2scan": {"lattice_angstrom": [[-9.0, 4.501, 0.0], [-4.5, -9.002, 0.0], [-3.289, 3.964, 39.3]], "species": ["Nb", "Nb", "Nb", "Nb", "Nb", "Nb", "Nb", "Nb", "Nb", "Nb", "Nb", "Nb", "Nb", "Nb", "Nb", "Nb", "Se", "Se", "Se", "Se", "Au", "Au", "Au", "Au", "Se", "Cd", "Cd", "Cd", "Cd", "Cd", "Te", "Te", "Te", "Te", "Te", "Cd", "Cd", "Cd", "Cd", "Cd", "Se", "Se", "Se", "Se", "Se", "Cd", "Cd", "Cd", "Cd", "Cd", "Te", "Te", "Te", "Te", "Te", "Cd", "Cd", "Cd", "Cd", "Cd", "Se", "Se", "Se", "Se", "Se", "Cd", "Cd", "Cd", "Cd", "Cd", "Te", "Te", "Te", "Te", "Te", "Cd", "Cd", "Cd", "Cd", "Cd", "Se", "Se", "Se", "Se", "Se", "Cd", "Cd", "Cd", "Cd", "Cd", "Te", "Te", "Te", "Te", "Te", "Cd", "Cd", "Cd", "Cd", "Cd", "Au", "Se", "Se", "Se", "Se", "Se", "Se", "Nb", "Nb", "Nb", "Nb", "Nb", "Nb", "Nb", "Nb", "Nb", "Nb", "Nb", "Nb", "Nb", "Nb", "Nb", "Nb", "Nb", "Nb", "Nb", "Nb", "Nb", "Nb", "Nb", "Nb", "Au", "Au", "Au", "Au", "Au", "Au", "Au", "Au", "Au", "Au", "Au", "Au", "Au", "Au", "Au", "Au", "Nb", "Nb", "Nb", "Nb", "Nb", "Nb", "Nb", "Nb"], "cartesian_positions_angstrom": [[-12.506, -3.02, -17.731], [-5.743, -0.745, -17.705], [-10.233, 1.468, -17.709], [-2.37, 0.383, -17.676], [-6.879, 2.635, -17.66], [-8.004, -5.218, -17.654], [-4.611, -4.123, -17.688], [-9.128, -1.904, -17.63], [-4.588, 1.512, -16.222], [-9.232, 3.708, -16.18], [-10.321, -4.12, -16.108], [-3.442, -1.942, -16.11], [-7.965, 0.345, -16.135], [-6.734, -2.935, -16.101], [-5.751, -6.269, -16.144], [-11.413, -0.806, -16.066], [-12.726, -3.066, -15.068], [-5.646, -0.671, -15.009], [-10.194, 1.396, -15.016], [-4.571, -4.128, -14.915], [-6.939, 2.512, -14.798], [-2.408, 0.438, -14.749], [-7.934, -5.289, -14.74], [-9.084, -1.876, -14.748], [-10.131, -4.677, -13.477], [-7.088, -2.919, -12.982], [-6.826, -6.818, -12.669], [-11.072, -1.884, -12.777], [-2.474, -1.217, -12.638], [-6.748, 2.194, -12.045], [-4.702, -2.301, -11.194], [-4.415, -6.713, -11.126], [-9.28, 2.243, -10.963], [-8.944, -2.2, -10.852], [-4.366, 2.125, -10.639], [-4.49, -4.474, -9.382], [-4.493, -8.953, -9.332], [-9.006, -4.459, -9.174], [-4.536, -0.278, -9.205], [-9.044, 0.039, -9.17], [-11.295, -4.497, -7.789], [-11.32, 0.003, -7.785], [-6.692, -4.495, -7.797], [-6.775, -0.002, -7.76], [-2.234, -0.026, -7.803], [-6.75, 2.25, -6.324], [-11.251, -2.25, -6.324], [-6.75, -6.751, -6.324], [-6.75, -2.25, -6.324], [-2.25, -2.25, -6.324], [-4.5, 2.25, -4.631], [-9.0, -2.25, -4.631], [-4.5, -6.751, -4.631], [-4.5, -2.25, -4.631], [-9.0, 2.25, -4.631], [-9.0, -4.501, -2.94], [-9.0, 0.0, -2.94], [-4.5, -4.501, -2.94], [-4.5, 0.0, -2.94], [0.0, 0.0, -2.94], [-11.251, -4.501, -1.47], [-11.251, 0.0, -1.47], [-6.75, -4.501, -1.47], [-6.75, 0.0, -1.47], [-2.25, 0.0, -1.47], [-6.75, 2.25, 0.0], [-11.251, -2.25, 0.0], [-6.75, -6.751, 0.0], [-6.75, -2.25, 0.0], [-2.25, -2.25, 0.0], [-4.5, 2.25, 1.693], [-9.0, -2.25, 1.693], [-4.5, -6.751, 1.693], [-4.5, -2.25, 1.693], [-9.0, 2.25, 1.693], [-9.0, -4.501, 3.384], [-9.0, 0.0, 3.384], [-4.5, -4.501, 3.384], [-4.5, 0.0, 3.384], [0.0, 0.0, 3.384], [-11.251, -4.501, 4.854], [-11.251, 0.0, 4.854], [-6.75, -4.501, 4.854], [-6.75, 0.0, 4.854], [-2.25, 0.0, 4.854], [-6.75, 2.25, 6.324], [-11.251, -2.25, 6.324], [-6.75, -6.751, 6.324], [-6.75, -2.25, 6.324], [-2.25, -2.25, 6.324], [-4.495, 2.54, 8.017], [-9.026, -2.388, 8.139], [-4.525, -6.401, 8.042], [-4.478, -2.362, 8.019], [-8.987, 2.086, 8.067], [-7.833, -0.118, 9.56], [-6.529, -3.548, 9.698], [0.024, 0.115, 9.105], [-4.776, 0.15, 9.337], [-8.879, -2.412, 11.208], [-5.933, -1.279, 11.383], [-2.298, -0.175, 11.527], [-7.926, -5.821, 11.588], [-6.789, 2.178, 11.614], [-12.298, -3.502, 11.595], [-10.196, 0.961, 11.582], [-4.477, -4.691, 11.607], [-4.545, 0.949, 12.69], [-6.716, -3.714, 12.781], [-10.139, -4.726, 12.798], [-7.991, 0.031, 12.81], [-3.438, -2.406, 12.712], [-11.296, -1.245, 12.798], [-5.644, -6.962, 12.729], [-9.046, 3.25, 12.744], [-9.027, -2.407, 14.23], [-5.631, -1.291, 14.257], [-2.303, -0.163, 14.292], [-7.903, -5.822, 14.326], [-12.42, -3.541, 14.33], [-6.778, 2.087, 14.336], [-10.171, 0.984, 14.323], [-4.524, -4.662, 14.336], [-7.9, -0.181, 15.752], [-6.78, -3.529, 15.754], [-4.527, 0.942, 15.762], [-10.171, -4.67, 15.775], [-11.288, -1.3, 15.786], [-5.665, -6.92, 15.777], [-3.406, -2.39, 15.768], [-9.048, 3.225, 15.768], [-4.531, -4.662, 17.243], [-9.037, -2.426, 17.202], [-7.908, -5.787, 17.232], [-2.28, -0.159, 17.232], [-12.414, -3.538, 17.245], [-6.798, 2.081, 17.234], [-5.657, -1.294, 17.219], [-10.161, 0.96, 17.237], [-11.275, -1.289, 18.686], [-6.789, -3.535, 18.662], [-5.66, -6.916, 18.703], [-9.037, 3.207, 18.685], [-10.162, -4.672, 18.685], [-4.542, 0.957, 18.671], [-3.405, -2.41, 18.7], [-7.911, -0.181, 18.679], [-4.523, -4.657, 20.154], [-9.044, -2.412, 20.124], [-7.922, -5.787, 20.134], [-2.303, -0.166, 20.138], [-12.39, -3.533, 20.151], [-6.79, 2.06, 20.134], [-5.654, -1.295, 20.129], [-10.168, 0.965, 20.156]]}}], "notes_on_the_results": {"notes": ["in cells 1 and 2 the two interfaces together are rich in the semiconductor's anions, as the search could choose among a face's endings and add atoms; a real contact with fewer to draw on could have another barrier", "at electron barriers under 0.14 eV the Fermi level is inside r²SCAN's own conduction band, whose electrons may hold the barrier up", "the search could add or remove atoms at the chemical potentials given, as if from a reservoir, and the interface energy includes what that gained; had the two crystals been their only source, with pure elements left over or the alloy's proportions shifted, the same cells would give 0.96 J/m², or less if those elements reacted in turn", "along (001) this ordered alloy is a stack of pure planes, and the search tried only three of each face's four endings, so which parent compound's layer meets the contact, and a surplus of up to a plane, may come from that limit or from only a slight preference"]}, "run_times": ["structure search with the learned potential PET-MAD, 3 runs (68 to 205 atoms): 392 to 1,520 s each on 16 vCPUs (AMD EPYC, Intel Xeon).", "r²SCAN relaxation in our DFT code (205 atoms): 874 s on 60 vCPUs (Intel Xeon).", "r²SCAN single point in our DFT code (205 atoms): 2,144 s on 60 vCPUs (Intel Xeon).", "r²SCAN relaxation in our DFT code (155 atoms): 400 s on 16 vCPUs (AMD EPYC).", "r²SCAN single point in our DFT code (155 atoms): 312 s on 60 vCPUs (Intel Xeon)."]}